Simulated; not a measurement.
{"formula": "Rb6AlAs3", "space_group": "P2_1/m", "property": "refractive index and optical absorption", "method": {"name": "r²SCAN+rVV10 by independent particles, moved to HSE06's gap, without excitons, local fields, phonons or spin–orbit coupling", "program": "dft", "known_error": "In our tests on 54 crystals with direct gaps over 1.2 eV, it missed the refractive index measured below the gap by 3% on average, while Abbe numbers were about a quarter too high, and absorption near the edge was often only half the measured."}, "caution": "The crystal's structure or ground state is in some doubt; see the notes after the results.", "structure": {"cell": {"a": 9.967, "b": 5.947, "c": 11.619, "beta": 100.82}, "sites": [["Rb", "2e", 0.0394, 0.25, 0.0739], ["Rb", "2e", 0.0542, 0.25, 0.4555], ["Rb", "2e", 0.3667, 0.25, 0.9809], ["Rb", "2e", 0.3859, 0.25, 0.3277], ["Rb", "2e", 0.4039, 0.25, 0.633], ["Rb", "2e", 0.7538, 0.25, 0.2201], ["Al", "2e", 0.8249, 0.25, 0.7206], ["As", "2e", 0.0702, 0.25, 0.7705], ["As", "2e", 0.6844, 0.25, 0.8745], ["As", "2e", 0.713, 0.25, 0.5171]], "relaxed_in": "r²SCAN+rVV10", "starting_structure": "a guess, made by putting other elements into another crystal's structure, and relaxing or resizing it with learned potentials"}, "values": {"refractive_index_at_long_wavelengths": 2.49, "electronic_permittivity": 6.21, "refractive_index_at_589_nm": 3.0, "refractive_index_at_589_nm_by_polarisation": {"along b": 2.73, "at 11° from c": 3.03, "at 22° from a": 3.23}, "birefringence_at_long_wavelengths": 0.323, "birefringence_at_589_nm": 0.502, "abbe_number": null, "onset_of_direct_absorption_at_1_per_μm_eV": 1.4, "onset_above_band_gap_eV": 0.48, "onset_of_direct_absorption_at_10_per_μm_eV": 2.07, "direct_absorption_at_589_nm_per_μm": 12, "efficiency_of_an_ideal_solar_cell_0.5_μm_thick_by_direct_absorption_percent": 19.9}, "ground_state": {"method": "r²SCAN+rVV10", "program": "dft", "energy_above_hull_meV_per_atom": 0, "magnetic_order": "none"}, "notes_on_the_results": {"notes": ["Every transition is moved up by 0.26 eV, which makes the least direct gap 1.05 eV, as in HSE06. The band gap in HSE06 is 0.92 eV, and without phonons nothing is absorbed between the two.", "The transition across r²SCAN+rVV10's least direct gap, at Γ, is forbidden or nearly so: its Kane energy 2|p|²/m is under 0.01 eV. The first transition at that point whose mean Kane energy is 1 eV or more lies 0.32 eV higher.", "Direct absorption that is under 1 per μm, but can still matter in a thick piece, begins at the least direct gap of 1.05 eV.", "Some polarisation reaches 1 per μm at 1.24 eV, and at 1.91 eV all of them do, a spread of 0.67 eV. The first polarisation lies at 17° from a and the last along b, 90° apart.", "Up to 8 eV, the mean ε₂, smoothed by 0.1 eV, has a peak of 8.3 at 4.0 eV.", "Light of 589 nm lies above the direct gap, so the index there is the real part of a complex one, which we haven't tested and which can change fast with the wavelength. The mean index doesn't rise from 656 nm to 486, where it is 2.91 and 2.87, so it has no Abbe number.", "Sunlight (AM1.5G) offers 51.9 mA/cm² above the band gap of 0.92 eV, of which a film 500 nm thick on a mirror, with no reflection at its front, absorbs 34.4 by direct transitions. With only the radiative loss of a perfect absorber with that gap, a film's efficiency would be 19.9%.", "The onsets share the error of HSE06's gap. In our tests on 27 semiconductors to which it gave under 1 eV, HSE06 missed the measured gap by 0.2 eV on average.", "The remaining notes are on the crystal's structure and ground state.", "At its size, the gap in r²SCAN+rVV10 is typically 20 to 40% too narrow, by our tests, and can be under half the real one."]}, "run_times": {"this_property": ["HSE06 single point with band energies (20 atoms, 18 k-points, bands at 6 k-points): 38 s on 32 vCPUs (Intel Xeon).", "r²SCAN+rVV10 single point with independent-particle optics (20 atoms, 48 k-points, 218 bands, k·p interpolation between the k-points): 72 s on 16 vCPUs (Intel Xeon).", "r²SCAN+rVV10 single point with independent-particle optics (20 atoms, 48 k-points, 1 k-point for the optics, 33 empty bands): 31 s on 16 vCPUs (Intel Xeon).", "Together these used 48 vCPU-minutes."]}}